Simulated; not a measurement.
{"material": "amorphous Hf₇₆Al₁₄Si₅Zr₅ oxynitride with 33% N", "nominal_atomic_percent": {"Al": 5.27, "Hf": 28.61, "N": 20.58, "O": 41.78, "Si": 1.88, "Zr": 1.88}, "how_its_cells_were_made": "The learned potential PET-MAD-S 1.6 cooled 6 melts of about 100 atoms (starting temperature 4300 to 4500 K) at 95 to 290 K/ps, with its pressure corrected to DFT's, to 45% of their starting temperature, and then to 300 K in a few ps. VASP, in r²SCAN+rVV10 without spin, then relaxed each glass's atoms and volume at 0 K. Springs kept the hot anions from pairing. So fast a quench leaves more disorder than a real glass has, and the composition may really crystallise or unmix.", "cell": "Number 4 of 6. One cell's values scatter about the glass's.", "atoms_in_the_cell": {"Al": 5, "Hf": 29, "N": 21, "O": 42, "Si": 2, "Zr": 2}, "structure": {"method": "A learned potential's quench, last relaxed in r²SCAN+rVV10 by our DFT code.", "cubic_cell_side_angstrom": 10.785, "positions_angstrom": {"Al": [[8.95, 5.63, 10.29], [10.71, 4.74, 2.06], [1.27, 6.02, 9.9], [10.69, 7.8, 0.9], [0.62, 6.02, 6.65]], "Hf": [[9.2, 3.5, 5.38], [7.37, 8.66, 5.54], [7.06, 8.61, 10.37], [9.42, 0.12, 0.13], [4.04, 8.65, 5.35], [0.33, 1.27, 3.02], [1.19, 0.31, 8.89], [7.09, 0.15, 7.98], [2.07, 6.7, 2.52], [5.42, 9.71, 2.63], [5.49, 3.48, 6.32], [6.5, 3.8, 9.15], [4.46, 9.4, 8.38], [4.88, 4.2, 1.26], [7.99, 5.94, 7.22], [2.77, 0.83, 5.52], [4.3, 7.25, 0.52], [8.24, 3.3, 2.1], [8.5, 9.29, 2.58], [6.24, 0.94, 0.37], [3.35, 1.41, 2.41], [2.44, 3.38, 8.02], [4.46, 6.1, 8.41], [10.42, 0.68, 6.28], [10.02, 8.51, 8.64], [9.37, 6.56, 4.32], [6.38, 6.38, 3.3], [2.69, 4.02, 4.71], [2.06, 9.6, 0.61]], "N": [[1.75, 0.75, 1.37], [7.5, 6.54, 5.24], [6.06, 9.55, 6.89], [0.99, 10.71, 4.86], [9.79, 10.74, 2.22], [6.16, 5.29, 7.69], [9.32, 8.73, 4.46], [7.02, 9.97, 1.21], [10.59, 2.86, 1.89], [0.06, 9.96, 7.55], [6.53, 4.43, 2.41], [5.66, 8.21, 4.21], [5.74, 10.56, 9.49], [8.61, 4.23, 9.06], [5.25, 0.95, 2.07], [0.26, 9.59, 10.3], [2.12, 7.31, 0.39], [10.39, 1.64, 9.76], [5.1, 7.81, 9.51], [8.38, 9.91, 9.29], [2.35, 2.17, 3.96]], "O": [[9.08, 4.83, 1.04], [1.7, 4.64, 6.38], [3.94, 7.48, 7.03], [7.43, 3.92, 5.99], [2.64, 7.84, 4.13], [10.47, 2.13, 4.77], [5.7, 2.89, 10.74], [8.26, 0.52, 6.03], [3.87, 9.1, 1.46], [1.55, 4.93, 3.33], [2.63, 5.31, 8.97], [3.99, 5.93, 2.17], [5.89, 1.65, 5.4], [9.04, 8.49, 0.79], [4.58, 4.61, 4.9], [9.44, 4.56, 3.62], [5.04, 5.39, 10.45], [0.53, 3.93, 8.96], [0.98, 8.72, 2.24], [8.06, 1.82, 0.68], [3.32, 10.08, 6.74], [7.09, 10.39, 3.99], [2.83, 10.04, 9.54], [1.13, 4.82, 0.6], [10.73, 6.57, 2.32], [3.47, 2.63, 6.28], [6.65, 2.19, 8.07], [0.61, 6.9, 8.14], [3.86, 10.46, 4.1], [9.79, 5.27, 6.28], [10.39, 6.69, 10.31], [9.69, 2.52, 7.24], [3.19, 3.11, 1.39], [1.38, 1.5, 7.12], [4.44, 3.77, 8.2], [0.46, 7.03, 5.22], [7.9, 6.85, 9.56], [8.03, 2.19, 3.91], [6.02, 7.6, 1.5], [8.14, 7.06, 2.78], [2.38, 2.03, 9.49], [8.6, 7.9, 7.19]], "Si": [[9.9, 3.05, 8.8], [7.24, 1.04, 4.78]], "Zr": [[0.6, 8.87, 4.28], [1.23, 2.79, 0.31]]}}, "density": {"method": "The volume that VASP's r²SCAN+rVV10 gave after the learned potential's quench.", "known_error": "It was 4% from the measured density (root mean square) in 45 oxide glasses and dense films.", "g_per_cm3": 8.62}, "thermal_conductivity": {"method": "Calculated by the harmonic theory of Allen and Feldman, in r²SCAN+rVV10 without spin, by our plane-wave PAW DFT code. That relaxed the cell's atoms again at its volume, to 0.003 eV/Å, and found its force constants by perturbation theory, at 500 eV and Γ. They were interpolated to 4×4×4 wavevectors, with the long-ranged forces of the Born charges. A mode's diffusivity sums its couplings to the others by the heat flux, and we gave that sum's delta function a Gaussian's standard deviation of 1.2 meV, which is four spacings of the lower half of the modes. The modes have Bose–Einstein statistics, and the structure is frozen at every temperature. Anharmonicity, the long free paths of sound waves, any electrons' heat and a film's interfaces are left out.", "known_error": "It usually reads low, and it failed its check on films. For about 55 bulk oxide glasses at room temperature, it gave a median 0.8 of the measured value, and 0.65 to 1.1 for eight in ten. About a quarter of those were measured as diffusivities, which we multiplied by our own heat capacities. For 19 oxide and nitride films the median was 0.8 too, but that range was 0.5 to 1.6, and it predicted the changes between one laboratory's films no better than assuming none. In–Zn and In–Ga–Zn oxides read 0.45 to 0.75, and no oxide of Hf or Zr could be checked. Other temperatures are nearly unchecked, and the cold values can be much lower still, as Si₃N₄'s was at 100 K.", "at_300_k_w_per_m_k": 0.771, "along_x_y_and_z_at_300_k_w_per_m_k": [0.73, 0.796, 0.786], "by_temperature_w_per_m_k": {"100 K": 0.371, "150 K": 0.513, "200 K": 0.624, "250 K": 0.708, "300 K": 0.771, "400 K": 0.851, "500 K": 0.898, "600 K": 0.926}}, "dielectric_response": {"method": "Perturbation theory in r²SCAN+rVV10 by our DFT code, on a shifted 2×2×2 mesh, with the ions' part from the harmonic modes at Γ. One soft mode can dominate that part in a cell.", "known_error": "These weren't themselves checked against measurements. In 356 oxide cells both constants were a median 2% above those of a method in VASP, whose static constant erred by about 25% against measured oxides. That one was 1.6 to 1.8 times too high for five of nine films with much La or Zr, and only 0.4 to 0.6 of the four highest measured constants, those of Nb₂O₅, SrTa₂O₆, LaLuO₃ and a bismuth borate.", "electronic_dielectric_constant": 5.12, "static_dielectric_constant": 20.4, "mean_born_charges_e": {"Al": 3.2, "Hf": 4.8, "N": -3.13, "O": -2.53, "Si": 3.61, "Zr": 4.81}}, "notes_on_the_results": {"remarks": ["1 of the 6 melts showed Bragg peaks at first, and ended amorphous only when cooled again, faster."]}, "run_times": ["r²SCAN+rVV10 relaxation, perturbation theory with a field and Allen–Feldman sums in our DFT code (101 atoms): 744 s on 16 vCPUs (AMD EPYC)."]}